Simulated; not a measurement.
{"formula": "La2TaRh3Ge4", "space_group": "P-4m2", "property": "relaxed structure and formation energy", "method": {"name": "r²SCAN", "program": "dft", "known_error": "On alloys and other crystals with few anions or none in our tests, it missed measured formation enthalpies by 0.05 eV per atom and volumes by 1.5% on average. Its competing phases and elements may have used any of our builds. Put on one zero, their energies agreed within 0.13 meV per atom in nine of ten, but about one magnetic run in fifty ended in another state."}, "notes": ["A learned potential took the relaxation's first steps, and DFT finished it. No distortion of lower symmetry was looked for, except any that an order of spins or orbitals brings, so the crystal may be unstable against one.", "The values with spin–orbit coupling rest on a further run, with no atom moved. All the others leave it out.", "The hull is built from a list of measured and predicted phases of these elements, in the same method. Most of those were relaxed by a learned potential and then loosely by DFT, which in a few left the potential's cell as it was.", "In our tests the cohesive energies of 22 transition metals missed by 0.4 eV per atom on average, and a compound carries its elements' errors in proportion.", "The states at the Fermi level are averaged over about 0.1 eV.", "A label such as Rh1 counts that element's sites, in the structure's order.", "Our list of phases has no other structure of this formula, so none was compared."], "values": {"formation_energy_eV_per_atom": -0.79, "energy_above_hull_meV_per_atom": 95, "cohesive_energy_eV_per_atom": 5.56, "band_gap_eV": 0.0, "states_at_fermi_level_per_eV_per_atom": 0.65, "unenhanced_sommerfeld_coefficient_mJ_per_K2_per_mol_of_atoms": 1.54, "density_g_per_cm3": 9.13, "volume_Å3_per_atom": 19.25, "magnetic_order": "none", "formation_energy_with_spin_orbit_eV_per_atom": -0.791, "band_gap_with_spin_orbit_eV": 0.0, "states_at_fermi_level_with_spin_orbit_per_eV_per_atom": 0.65, "dimensions_of_bonding": 3, "is_polar": false, "nearest_neighbours_Å": {"Rh–Ge": 2.48, "Ta–Ge": 2.63, "La–Ge": 3.24}, "neighbours": {"La": "8 Ge (4 at 3.24 and 4 at 3.33 Å), 6 Rh (4 at 3.25 and 2 at 3.53 Å) and 2 Ta at 3.53 Å", "Ta": "4 Ge at 2.63 Å, 4 Rh at 2.99 Å and 4 La at 3.53 Å", "Rh1": "4 Ge at 2.63 Å, 4 Ta at 2.99 Å and 4 La at 3.53 Å", "Rh2": "5 Ge (4 at 2.48 and 1 at 2.53 Å) and 4 La at 3.25 Å", "Ge1 and Ge2": "4 Rh at 2.48 Å, 4 Ge at 2.99 Å and 4 La at 3.33 Å", "Ge3": "3 Rh (1 at 2.53 and 2 at 2.63 Å), 2 Ta at 2.63 Å and 4 La at 3.24 Å"}, "shortest_distances_of_other_pairs_Å": {"Rh–Rh": 3.96}, "lowest_mixture_of_other_formulas": [{"formula": "LaRh2Ge2", "space_group": "I4/mmm", "share_of_atoms": 0.5, "formation_energy_eV_per_atom": -0.967, "structure_is_from": "the Materials Project"}, {"formula": "La3Rh4Ge4", "space_group": "Immm", "share_of_atoms": 0.22, "formation_energy_eV_per_atom": -0.993, "structure_is_from": "the Materials Project"}, {"formula": "Ta5Ge3", "space_group": "I4/mcm", "share_of_atoms": 0.16, "formation_energy_eV_per_atom": -0.418, "structure_is_from": "our own calculations"}, {"formula": "La2RhGe3", "space_group": "P6/mmm", "share_of_atoms": 0.12, "formation_energy_eV_per_atom": -0.969, "structure_is_by_analogy": true}], "energy_above_that_mixture_meV_per_atom": 95}, "structure": {"cell": {"a": 4.224, "c": 10.787}, "sites": [["La", "2g", 0, 0.5, 0.2618], ["Ta", "1a", 0, 0, 0], ["Rh", "1b", 0.5, 0.5, 0], ["Rh", "2g", 0, 0.5, 0.6203], ["Ge", "1c", 0.5, 0.5, 0.5], ["Ge", "1d", 0, 0, 0.5], ["Ge", "2g", 0, 0.5, 0.855]], "relaxed_in": "r²SCAN", "before_relaxation": {"source": "a calculated one from the Alexandria database", "space_group": "P-4m2", "cell": {"a": 4.25, "c": 10.824}, "sites": [["La", "2g", 0, 0.5, 0.262], ["Ta", "1a", 0, 0, 0], ["Rh", "1b", 0.5, 0.5, 0], ["Rh", "2g", 0, 0.5, 0.6214], ["Ge", "1c", 0.5, 0.5, 0.5], ["Ge", "1d", 0, 0, 0.5], ["Ge", "2g", 0, 0.5, 0.8548]]}}, "notes_on_the_results": {"notes": ["The formation energy is relative to double hcp La, bcc Ta, fcc Rh and diamond Ge.", "No lower state came from starting with parallel spins."]}, "run_times": {"relaxation_and_ground_state": ["The learned potential PET-MAD, first guess at the structure, which DFT may not use (10 atoms): 9 s on 4 vCPUs (Intel Xeon).", "r²SCAN single point, 5 runs (10 atoms): from 7 s (196 k-points, light settings) to 31 s (196 k-points, spin-polarised, light settings) on 4 vCPUs, summing to 73 s.", "r²SCAN relaxation (10 atoms, 196 k-points, 5 steps): 16 s on 4 vCPUs (AMD EPYC).", "r²SCAN single point with band energies (10 atoms, 256 k-points, bands at 115 k-points): 16 s on 16 vCPUs (Intel Xeon).", "r²SCAN single point with density of states (10 atoms, 147 k-points, 1,176-point k-mesh for the density of states): 12 s on 16 vCPUs (AMD EPYC).", "r²SCAN+SOC single point with density of states (10 atoms, 147 k-points, 1,176-point k-mesh for the density of states): 55 s on 16 vCPUs (Intel Xeon).", "Together these used 29 vCPU-minutes."]}}